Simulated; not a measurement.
{"formula": "MnRh2Pt", "space_group": "P4/mmm", "property": "plasma frequency and Fermi velocity", "method": {"name": "r²SCAN", "program": "The DFT code and BoltzTraP2 26.3.1", "known_error": "In our tests on 28 metals, its plasma frequencies missed the measured ones by 13% in the median and were mostly too high, most of all in the magnets Fe and FeSn, at 1.7 and 2.6 times the measured."}, "notes": ["BoltzTraP2 interpolated the bands from 5517 irreducible k-points. The sums over the Fermi surface are at 300 K, without spin–orbit coupling, averaged over magnetic domains. The plasma frequency is Drude's, unscreened. All electrons are taken to have one mean free path λ, which isn't calculated. Correlations that make electrons heavier are left out.", "These are the figures of the magnetic order that is given, and can change much with that order.", "The remaining notes are on the crystal's structure and ground state.", "r²SCAN can give a metal moments that are too large, or that the real one lacks, and can choose the wrong order."], "structure": {"cell": {"a": 3.845, "c": 3.825}, "sites": [["Mn", "1a", 0, 0, 0], ["Rh", "2e", 0, 0.5, 0.5], ["Pt", "1c", 0.5, 0.5, 0]], "relaxed_in": "r²SCAN", "starting_structure": "a calculated one from the Open Quantum Materials Database"}, "values": {"plasma_frequency_eV": 4.83, "rms_fermi_velocity_1e5_m_per_s": 4.32, "resistivity_times_mean_free_path_1e-16_ohm_m2": 9.99, "lowest_plasma_frequency_eV": 4.76, "highest_plasma_frequency_eV": 4.97, "resistivity_times_mean_free_path_along_best_axis_1e-16_ohm_m2": 9.84, "resistivity_times_mean_free_path_along_worst_axis_1e-16_ohm_m2": 10.1}, "ground_state": {"method": "r²SCAN", "program": "dft", "energy_above_hull_meV_per_atom": 34, "magnetic_order": "antiferromagnetic"}, "notes_on_the_results": {"notes": ["The plasma frequency is 4.76 eV in the ab plane and 4.97 along c, with a root mean square of 4.83. On their own k-mesh, these sums have 0.68 states per eV and atom at the Fermi level.", "The resistivity times λ is 10.1 × 10⁻¹⁶ Ω m² in the ab plane and 9.84 along c, with a harmonic mean of 9.99."]}, "run_times": {"this_property": ["r²SCAN single point with band energies, 22 runs (8 atoms, 800 k-points, spin-polarised): from 17 s (bands at 320 k-points) to 36 s (bands at 304 k-points) on 16 vCPUs, summing to 8.9 min.", "BoltzTraP2, band interpolation and Boltzmann transport, 4 runs (8 atoms): from 5 s (24 bands, 125 irreducible k-points) to 30 s (24 bands, 2,047 irreducible k-points) on 4 vCPUs (Intel Xeon), summing to 53 s.", "BoltzTraP2, band interpolation and Boltzmann transport (8 atoms, 24 bands, 5,517 irreducible k-points): 2.2 min on 32 vCPUs (AMD EPYC).", "Together these used 3.6 vCPU-hours."]}}